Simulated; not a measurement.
{"formula": "UMnGa5", "space_group": "P4/mmm", "property": "electric field gradients and quadrupole couplings", "method": {"name": "r²SCAN", "program": "dft", "known_error": "In our tests on 74 crystals, none a known magnet or with a U, 83 quadrupole couplings lay typically 10% from the measured ones, but small ones can be far off, and in four salts with nearly degenerate d orbitals Fe's Mössbauer splittings were mostly 1.6 to 3 times too large."}, "notes": ["The gradients are for atoms at rest. Vzz is the tensor's principal value of largest size. A coupling is the size of eQVzz/h, for the isotope's tabulated quadrupole moment Q (Stone, IAEA, INDC(NDS)-0833, 2021). A site's number counts its element's sites in the structure's order.", "Spin–orbit coupling is left out, which can move the gradients at and beside U. In our tests it moved some heavy elements' by next to nothing, and Bi's in Bi₂Se₃ by over half.", "The gradients are those of the magnetic state, whose order, uneven filling of the orbitals or slight distortion can give a site a gradient or an asymmetry that the structure's symmetry forbids. Where it makes a site's atoms differ, the largest is given. An NQR line leaves out the hyperfine field of that order, which would split it.", "The remaining notes are on the crystal's structure and ground state.", "A partly filled 5f shell has several states in r²SCAN, and a calculation can end in one that is up to 0.1 eV per atom above the lowest, with another gap and another ranking of the magnetic orders. In our tests, r²SCAN's volumes for metals with moments on uranium ran from 4% too small to 7% too large.", "DFT can miss strong correlation in the 5f bands of uranium, so the real states at the Fermi level may be quite different.", "r²SCAN can give a metal moments that are too large, or that the real one lacks, and can choose the wrong order."], "caution": "Some of these results are doubtful; see the notes after them.", "values": {"sites": {"U": {"Vzz_1e21_V_per_m2": null}, "Mn": {"Vzz_1e21_V_per_m2": -0.9, "asymmetry": 0.0, "isotope": "55Mn", "quadrupole_coupling_size_MHz": 7.2, "highest_NQR_line_MHz": 2.16}, "Ga1": {"Vzz_1e21_V_per_m2": 8.04, "asymmetry": 0.0, "Vzz_axis": "along c", "isotope": "69Ga", "quadrupole_coupling_size_MHz": 33.3, "highest_NQR_line_MHz": 16.6}, "Ga2": {"Vzz_1e21_V_per_m2": 12.8, "asymmetry": 0.44, "Vzz_axis": "at right angles to c", "isotope": "69Ga", "quadrupole_coupling_size_MHz": 52.8, "highest_NQR_line_MHz": 27.2}}}, "structure": {"cell": {"a": 4.321, "c": 6.861}, "sites": [["U", "1a", 0, 0, 0], ["Mn", "1b", 0, 0, 0.5], ["Ga", "1c", 0.5, 0.5, 0], ["Ga", "4i", 0, 0.5, 0.3039]], "relaxed_in": "r²SCAN", "starting_structure": "a calculated one from the Alexandria database"}, "ground_state": {"method": "r²SCAN", "program": "dft", "energy_above_hull_meV_per_atom": 0, "magnetic_order": "antiferromagnetic", "kind_of_order_is_decided_in_this_method": false}, "notes_on_the_results": {"notes": ["In 10²¹ V/m², Vzz comes out as −8.06 (asymmetry 0.00) at U. That isn't given as a value, since the f shell may be partly filled, and this calculation can't be relied on for which of its orbitals are filled.", "By Löwdin's projections, Ga1's p orbital along the axis of Vzz holds 0.54 electrons, and the two across it 0.67 each on average; Ga2's p orbital along the axis of Vzz holds 0.52 electrons, and the two across it 0.76 each on average. These counts move charge from anions to cations, so they compare only between sites with like neighbours, and to about 0.03 electron. In our tests such counts followed large changes of a gradient, but not always those of about 10%.", "At Mn, a coarser mesh of k-points may change the gradient by up to a quarter, or by 0.04 × 10²¹ V/m² where it is small.", "The remaining notes are on the crystal's structure and ground state.", "The ground state's moments on uranium are the spins alone, without the orbital moments that spin–orbit coupling brings. The real moments on uranium, and their order, may be quite different, and in many such metals they vanish.", "Its orders lie further apart than couplings of spins could put them, mostly by their fillings of the 5f orbitals, so the order is in doubt."]}, "run_times": {"this_property": ["r²SCAN single point with electric field gradients, 2 runs (14 atoms, spin-polarised): 76 s (720 k-points) and 2.3 min (320 k-points) on 16 vCPUs (Intel Xeon).", "r²SCAN single point (14 atoms, 320 k-points, spin-polarised): 65 s on 16 vCPUs (Intel Xeon).", "Together these used 74 vCPU-minutes."]}}